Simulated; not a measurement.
{"series": "Ions by the loss of H from MHI3, in the gas", "what_changes": "the central atom, M", "about": "These values are gathered from the members' own records, and the series may have further members that aren't given here. A pair of members is compared in the methods that have both. The methods disagree on it if two put it in opposite orders, each by more than any stated margin, and it's otherwise too close to tell if one is within that margin. Signs are counted likewise. A percentage is null where the mean size is within the margin. Agreement between methods doesn't show that they're right.", "quantities": [{"quantity": "the threshold at 0 K of dissociative attachment, with the electron on what is lost, in eV", "methods_and_checks": ["A threshold is the least energy that an electron has to bring for the parts at rest, with no barrier or resonance calculated, and a negative one means that the step gives out energy. Single points in PySCF, in a triple-zeta basis with diffuse functions (quadruple zeta for CCSD(T)), on ωB97X-D3(BJ) structures, with a shared spin–orbit shift and, unless the value is vertical, zero-point energy. A member may never have been made. Each ion has the lowest form that any start reached. Other isomers weren't searched for, and may lie lower. Thresholds of attachment aren't checked against measurements."], "members": [{"member": "e⁻ + CHI3 → CI3 + H⁻", "ωB97M-V": 3.14, "PBE0-D3(BJ)": 3.11, "r²SCAN-D4": 2.95, "B2GP-PLYP-D3(BJ)": 3.29, "CCSD(T)": 3.13}, {"member": "e⁻ + GeHI3 → GeI3 + H⁻", "ωB97M-V": 2.19, "PBE0-D3(BJ)": 2.22, "r²SCAN-D4": 2.1, "B2GP-PLYP-D3(BJ)": 2.36, "CCSD(T)": 2.29}, {"member": "e⁻ + SnHI3 → SnI3 + H⁻", "ωB97M-V": 1.93, "PBE0-D3(BJ)": 1.93, "r²SCAN-D4": 1.82, "B2GP-PLYP-D3(BJ)": 2.03, "CCSD(T)": 1.98}], "agreement": {"margin": 0.05, "all methods": {"on_each_member's_sign": {"agree": 3, "disagree": 0}, "on_each_pair's_order": {"agree": 3, "disagree": 0}}, "PBE0-D3(BJ) against ωB97M-V": {"on_each_member's_sign": {"agree": 3, "disagree": 0}, "on_each_pair's_order": {"agree": 3, "disagree": 0}, "mean_difference": 0.0, "mean_absolute_difference_as_percent_of_the_mean_size": 0.8, "mean_absolute_difference_in_changes_between_members_as_percent_of_their_mean_size": 5.0}, "r²SCAN-D4 against ωB97M-V": {"on_each_member's_sign": {"agree": 3, "disagree": 0}, "on_each_pair's_order": {"agree": 3, "disagree": 0}, "mean_difference": -0.13, "mean_absolute_difference_as_percent_of_the_mean_size": 5.4, "mean_absolute_difference_in_changes_between_members_as_percent_of_their_mean_size": 8.3}, "B2GP-PLYP-D3(BJ) against ωB97M-V": {"on_each_member's_sign": {"agree": 3, "disagree": 0}, "on_each_pair's_order": {"agree": 3, "disagree": 0}, "mean_difference": 0.14, "mean_absolute_difference_as_percent_of_the_mean_size": 5.8, "mean_absolute_difference_in_changes_between_members_as_percent_of_their_mean_size": 5.8}, "CCSD(T) against ωB97M-V": {"on_each_member's_sign": {"agree": 3, "disagree": 0}, "on_each_pair's_order": {"agree": 3, "disagree": 0}, "mean_difference": 0.0467, "mean_absolute_difference_as_percent_of_the_mean_size": 2.2, "mean_absolute_difference_in_changes_between_members_as_percent_of_their_mean_size": 9.1}}}, {"quantity": "the threshold at 0 K of dissociative ionisation, in eV", "methods_and_checks": ["A threshold is the least energy that an electron has to bring for the parts at rest, with no barrier or resonance calculated, and a negative one means that the step gives out energy. Single points in PySCF, in a triple-zeta basis with diffuse functions (quadruple zeta for CCSD(T)), on ωB97X-D3(BJ) structures, with a shared spin–orbit shift and, unless the value is vertical, zero-point energy. A member may never have been made. Each ion has the lowest form that any start reached. Other isomers weren't searched for, and may lie lower. The check that follows covers only the members that are marked as within it. On 16 measured thresholds of dissociative ionisation (of halomethanes, three hydrides and three carbonyls), ωB97M-V is off by a mean of 0.25 eV (2.1%), which passes the limit of 3% that was set beforehand, as do its trends."], "members": [{"member": "e⁻ + CHI3 → CI3⁺ + H + 2 e⁻", "note": "It's within the check.", "ωB97M-V": 11.43, "PBE0-D3(BJ)": 11.18, "r²SCAN-D4": 11.06, "B2GP-PLYP-D3(BJ)": 11.14, "CCSD(T)": 11.31}, {"member": "e⁻ + GeHI3 → GeI3⁺ + H + 2 e⁻", "ωB97M-V": 10.6, "PBE0-D3(BJ)": 10.43, "r²SCAN-D4": 10.45, "B2GP-PLYP-D3(BJ)": 10.39, "CCSD(T)": 10.56}, {"member": "e⁻ + SnHI3 → SnI3⁺ + H + 2 e⁻", "ωB97M-V": 10.43, "PBE0-D3(BJ)": 10.23, "r²SCAN-D4": 10.27, "B2GP-PLYP-D3(BJ)": 10.18, "CCSD(T)": 10.34}], "agreement": {"margin": 0.05, "all methods": {"on_each_member's_sign": {"agree": 3, "disagree": 0}, "on_each_pair's_order": {"agree": 3, "disagree": 0}}, "PBE0-D3(BJ) against ωB97M-V": {"on_each_member's_sign": {"agree": 3, "disagree": 0}, "on_each_pair's_order": {"agree": 3, "disagree": 0}, "mean_difference": -0.207, "mean_absolute_difference_as_percent_of_the_mean_size": 1.9, "mean_absolute_difference_in_changes_between_members_as_percent_of_their_mean_size": 8.0}, "r²SCAN-D4 against ωB97M-V": {"on_each_member's_sign": {"agree": 3, "disagree": 0}, "on_each_pair's_order": {"agree": 3, "disagree": 0}, "mean_difference": -0.227, "mean_absolute_difference_as_percent_of_the_mean_size": 2.1, "mean_absolute_difference_in_changes_between_members_as_percent_of_their_mean_size": 22.0}, "B2GP-PLYP-D3(BJ) against ωB97M-V": {"on_each_member's_sign": {"agree": 3, "disagree": 0}, "on_each_pair's_order": {"agree": 3, "disagree": 0}, "mean_difference": -0.25, "mean_absolute_difference_as_percent_of_the_mean_size": 2.3, "mean_absolute_difference_in_changes_between_members_as_percent_of_their_mean_size": 8.0}, "CCSD(T) against ωB97M-V": {"on_each_member's_sign": {"agree": 3, "disagree": 0}, "on_each_pair's_order": {"agree": 3, "disagree": 0}, "mean_difference": -0.0833, "mean_absolute_difference_as_percent_of_the_mean_size": 0.8, "mean_absolute_difference_in_changes_between_members_as_percent_of_their_mean_size": 8.0}}}, {"quantity": "the threshold at 0 K of dissociative attachment, with the electron on what remains, in eV", "methods_and_checks": ["A threshold is the least energy that an electron has to bring for the parts at rest, with no barrier or resonance calculated, and a negative one means that the step gives out energy. Single points in PySCF, in a triple-zeta basis with diffuse functions (quadruple zeta for CCSD(T)), on ωB97X-D3(BJ) structures, with a shared spin–orbit shift and, unless the value is vertical, zero-point energy. A member may never have been made. Each ion has the lowest form that any start reached. Other isomers weren't searched for, and may lie lower. Thresholds of attachment aren't checked against measurements."], "members": [{"member": "e⁻ + CHI3 → CI3⁻ + H", "ωB97M-V": 1.52, "PBE0-D3(BJ)": 1.38, "r²SCAN-D4": 1.22, "B2GP-PLYP-D3(BJ)": 1.41, "CCSD(T)": 1.39}, {"member": "e⁻ + GeHI3 → GeI3⁻ + H", "ωB97M-V": -0.86, "PBE0-D3(BJ)": -0.87, "r²SCAN-D4": -0.85, "B2GP-PLYP-D3(BJ)": -0.83, "CCSD(T)": -0.76}, {"member": "e⁻ + SnHI3 → SnI3⁻ + H", "ωB97M-V": -1.22, "PBE0-D3(BJ)": -1.28, "r²SCAN-D4": -1.27, "B2GP-PLYP-D3(BJ)": -1.34, "CCSD(T)": -1.21}], "agreement": {"margin": 0.05, "all methods": {"on_each_member's_sign": {"agree": 3, "disagree": 0}, "on_each_pair's_order": {"agree": 3, "disagree": 0}}, "PBE0-D3(BJ) against ωB97M-V": {"on_each_member's_sign": {"agree": 3, "disagree": 0}, "on_each_pair's_order": {"agree": 3, "disagree": 0}, "mean_difference": -0.07, "mean_absolute_difference_as_percent_of_the_mean_size": 5.8, "mean_absolute_difference_in_changes_between_members_as_percent_of_their_mean_size": 4.7}, "r²SCAN-D4 against ωB97M-V": {"on_each_member's_sign": {"agree": 3, "disagree": 0}, "on_each_pair's_order": {"agree": 3, "disagree": 0}, "mean_difference": -0.113, "mean_absolute_difference_as_percent_of_the_mean_size": 10.0, "mean_absolute_difference_in_changes_between_members_as_percent_of_their_mean_size": 11.3}, "B2GP-PLYP-D3(BJ) against ωB97M-V": {"on_each_member's_sign": {"agree": 3, "disagree": 0}, "on_each_pair's_order": {"agree": 3, "disagree": 0}, "mean_difference": -0.0667, "mean_absolute_difference_as_percent_of_the_mean_size": 7.2, "mean_absolute_difference_in_changes_between_members_as_percent_of_their_mean_size": 5.5}, "CCSD(T) against ωB97M-V": {"on_each_member's_sign": {"agree": 3, "disagree": 0}, "on_each_pair's_order": {"agree": 3, "disagree": 0}, "mean_difference": -0.00667, "mean_absolute_difference_as_percent_of_the_mean_size": 6.7, "mean_absolute_difference_in_changes_between_members_as_percent_of_their_mean_size": 8.4}}}]}